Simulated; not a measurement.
{"formula": "V4CrFe", "space_group": "P4/mmm", "property": "optical response and colour of a metal", "method": {"name": "r²SCAN", "program": "dft", "known_error": "In our tests on 21 metals, its reflectance near 633 nm missed the measured one by 4 percentage points in the median, but by 19 to 28 in copper, TiN and AuAl₂, and in an earlier test by 38 in VN."}, "notes": ["The spectrum is that of independent particles, without local fields or spin–orbit coupling. The free electrons' damping isn't calculated, but taken as 0.1 eV. The transitions between bands are smeared by 0.1 eV, and their lifetimes, which would smooth peaks and dips, are left out.", "A reflectance is a flat surface's at normal incidence, and the colour is that of its mirror reflection in daylight. They and ε are means over polarisations. The film is free-standing and has that mean ε, and the sunlight is AM1.5G. The sphere is far smaller than the wavelength, and a value for a range is a mean over photon energy. The dip is the lowest clear local minimum from 390 to 750 nm, and its place is only rough.", "These are the figures of the magnetic order that is given, and can change much with that order. The plasma energy and colour can be far off if the moments are false.", "The lowest plasmon is taken as the first energy at which ε₁ rises through zero with an ε₂ under 2, or under 5 if that zero is sharp. The strongest peak of energy loss can lie far higher. Over 8 eV ε₁ often grazes zero, so the plasmon can be many eV wide, and another zero could have counted. Its energy hasn't been tested against measurement.", "The remaining notes are on the crystal's structure and ground state.", "r²SCAN puts the magnetic metals Cr, Fe and Co too low in energy beside many of their compounds, so one that has been made can seem unstable, most of all where that element is among its competing phases.", "r²SCAN can give a metal moments that are too large, or that the real one lacks, and can choose the wrong order."], "caution": "The crystal's structure or ground state is in some doubt; see the notes after the results.", "structure": {"cell": {"a": 2.927, "c": 8.83}, "sites": [["V", "2g", 0, 0, 0.3371], ["V", "2h", 0.5, 0.5, 0.1621], ["Cr", "1a", 0, 0, 0], ["Fe", "1d", 0.5, 0.5, 0.5]], "relaxed_in": "r²SCAN", "starting_structure": "a calculated one from the Alexandria database"}, "values": {"unscreened_plasma_energy_of_free_electrons_eV": 5.15, "least_unscreened_plasma_energy_over_polarisations_eV": 3.9, "polarisation_of_plasmon_and_onset": "across c", "lowest_plasmon_eV": 10.72, "interband_onset_eV": null, "reflectance_percent": {"450 nm": 54, "550 nm": 56, "633 nm": 56, "650 nm": 57}, "permittivity_at_633_nm": {"ε1": 2.7, "ε2": 26}, "dip_in_reflectance": {"wavelength_nm": 440, "reflectance_percent": 54}, "interband_ε2": {"0.5 eV": 66, "0.75 eV": 62, "1 eV": 50, "1.25 eV": 39, "1.5 eV": 30, "2 eV": 26, "3 eV": 26, "5 eV": 9.3}, "colour_CIELAB": {"L*": 80, "a*": -1, "b*": 1, "C*": 1}, "sunlight_absorbed_by_an_opaque_piece_percent": 37, "daylight_through_a_10_nm_film_percent": 16, "width_of_hyperbolic_range_eV": 0.0, "absorption_of_a_small_sphere_in_water_um2_per_um3": {"400 to 700 nm": 9.5, "700 to 1350 nm": 4.1}, "mean_interband_ε2_from_800_to_2500_nm": 49}, "ground_state": {"method": "r²SCAN", "program": "dft", "energy_above_hull_meV_per_atom": 8, "magnetic_order": "ferrimagnetic", "kind_of_order_is_decided_in_this_method": false}, "notes_on_the_results": {"notes": ["The free electrons' plasma energy is 5.15 eV (5.7 across c and 3.9 along c). The plasmon is given for light polarised across c, where the crystal conducts best. That polarisation's ε₁ first rises through zero at 1.68 eV, but with an ε₂ of 27 that is too damped to count as a plasmon. The lowest zero that is sharp, or has little loss, is the plasmon at 10.72 eV.", "Up to 8 eV, the mean ε₂ of the transitions between bands has a local peak of 4.5 at 7.4 eV. For light polarised across c, the ε₂ of the transitions between bands is already over 1 at 0.3 eV, the lowest energy that is looked at, so no onset is given. A clear window, in which it stays under 1 just above the plasmon, is looked for only where the plasmon lies under 5 eV.", "The absorption of a small sphere of it in water has no strong, clear peak between 0.5 and 5 eV, but rises to 34 μm² per μm³ by 5 eV. The sphere's plasmon needs ε₁ near −3.5 and a small ε₂.", "From 3.23 eV to 3.30 eV, ε₁ is negative for one polarisation and positive for another. But to count as hyperbolic it has to be larger in size than ε₂ in both, and no such range is 0.05 eV wide. Within that stretch it comes nearest at 3.25 eV, where ε is 0.63 + 27i across c and −0.81 + 31i along c.", "The remaining notes are on the crystal's structure and ground state.", "Another structure of this formula, one built by analogy with a form of V₄MnFe, in space group C2/m, lies 7 meV per atom below the crystal."]}, "run_times": {"this_property": ["r²SCAN single point with independent-particle optics (6 atoms, 1,152 k-points, 98 bands, k·p interpolation between the k-points, spin-polarised): 2.6 min on 4 vCPUs (AMD EPYC)."]}}